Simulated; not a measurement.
{"formula": "K2Ge3Cl8", "space_group": "C2/m", "property": "spin–orbit splittings at the band edges", "method": {"name": "r²SCAN with spin–orbit coupling", "program": "dft", "known_error": "In our tests on 11 semiconductors with no atom heavier than tellurium, r²SCAN's split-off energies were typically 5% under the measured ones (in Carrier and Wei, arXiv:cond-mat/0403409), while its gaps are usually too narrow, and its spin splittings have had only one test against measurement (Sakano et al., arXiv:1205.3005)."}, "notes": ["The bands, and so the gap, were made self-consistent with spin–orbit coupling, with no atom moved.", "The crystal has an inversion, which with time reversal keeps every level twofold, so no band's spins are split.", "Coordinates of k are in the reciprocal axes of the conventional cell.", "The remaining notes are on the crystal's structure and ground state.", "The gap of a halide in r²SCAN+rVV10 is typically 25 to 35% too narrow, by our tests."], "values": {"r²SCAN_gap_without_the_coupling_eV": 3.31, "r²SCAN_gap_with_the_coupling_eV": 3.3, "valence_top_at": "near k = (0.89, 0.44, −0.5)", "conduction_bottom_at": "zone-boundary point k = (1, 0, 0)", "valence_spin_splitting_meV": 0, "valence_spin_splitting_coefficient_α_eV_Å": 0, "conduction_spin_splitting_meV": 0, "conduction_spin_splitting_coefficient_α_eV_Å": 0}, "structure": {"cell": {"a": 14.886, "b": 7.66, "c": 6.876, "beta": 107.78}, "sites": [["K", "4i", 0.262, 0, 0.8218], ["Ge", "2a", 0, 0, 0], ["Ge", "4h", 0, 0.2567, 0.5], ["Cl", "4i", 0.1172, 0, 0.3836], ["Cl", "4i", 0.3957, 0, 0.5557], ["Cl", "8j", 0.1043, 0.2414, 0.8891]], "relaxed_in": "r²SCAN+rVV10", "starting_structure": "a calculated one from the Alexandria database"}, "ground_state": {"method": "r²SCAN+rVV10", "program": "dft", "energy_above_hull_meV_per_atom": 81, "magnetic_order": "none"}, "notes_on_the_results": {"notes": ["Without the coupling, neither edge is a threefold level that lies clear of the other bands, so no split-off energy is given."]}, "run_times": {"this_property": ["r²SCAN single point (13 atoms, 30 k-points): 22 s on 4 vCPUs (Intel Xeon).", "r²SCAN single point (13 atoms, 120 k-points): 6 s on 16 vCPUs (Intel Xeon).", "r²SCAN single point with band energies (13 atoms, 30 k-points, bands at 62 k-points): 8 s on 16 vCPUs (Intel Xeon).", "r²SCAN single point with band energies, 2 runs (13 atoms, 30 k-points): 11 s (bands at 20 k-points) and 28 s (bands at 15 k-points) on 4 vCPUs (Intel Xeon).", "r²SCAN+SOC single point with band energies (13 atoms, 30 k-points, with a search for the band edges over many further k-points): 18 s on 16 vCPUs (Intel Xeon).", "Together these used 13 vCPU-minutes."]}}